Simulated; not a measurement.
{"formula": "MgAg2In", "space_group": "Fm-3m", "property": "surface energy and work function", "of": {"face": "(1 1 1)", "termination": "half a plane of In, with Ag at 0.97 Å beneath it as cut"}, "method": {"name": "r²SCAN on a slab", "program": "dft", "known_error": "In our r²SCAN tests, work functions were 0.2 eV too low on average and up to 0.7 (37 faces of 16 crystals), and five elements' mean surface energies within 21% of measurement; compounds' are untested."}, "notes": ["The surface stress is rough: in our test on one face of a metal, it went from 0.8 to 1.9 N/m with the mesh and the thickness.", "The cut leaves half of one plane on each side, and a face that ends in a whole plane can have very different values.", "The cut breaks 20.6 Ag–In (2.90 Å), 15.5 Ag–Ag (3.35 Å), 15.5 Mg–In (3.35 Å) and 10.3 Mg–Ag (2.90 Å) bonds per nm², for the two new faces together.", "The slab is bare and stoichiometric. A learned potential (PET-OMat) chose its cut and starting positions, from which r²SCAN relaxed it, with its middle held. A reconstruction may have been missed, and no other thickness was tried."], "structure": {"cell": {"a": 6.69}, "sites": [["Mg", "4a", 0, 0, 0], ["Ag", "8c", 0.25, 0.25, 0.25], ["In", "4b", 0.5, 0.5, 0.5]], "relaxed_in": "r²SCAN", "starting_structure": "a calculated one from the Materials Project", "slab": {"atoms": 32, "thickness_A": 15.5, "surface_cell": {"a": 4.73, "b": 8.19, "gamma": 90.0}}}, "values": {"surface_energy_J_per_m2": 1.02, "work_function_eV": 4.4, "tensile_surface_stress_averaged_over_directions_N_per_m": 1.3, "outer_atoms_move_out_from_slab_middle_A": {"In": -0.12}}, "ground_state": {"method": "r²SCAN", "program": "dft", "energy_above_hull_meV_per_atom": 0, "magnetic_order": "none"}, "notes_on_the_results": {"notes": ["Another cut of this face gives 1.04 J/m², as the mean of its two sides.", "Another cut of this face gives 0.97 J/m², as the mean of its two sides."]}, "run_times": {"this_property": ["The learned potential PET-OMat, first guess at the structure, which DFT may not use (4 atoms): 11 s on 4 vCPUs (AMD EPYC).", "The learned potential PET-OMat, screening and relaxations of candidate slabs, 3 runs (at most 112 atoms): from 34 s (1 face) to 1.7 min (8 faces) on 16 vCPUs, summing to 2.9 min.", "r²SCAN relaxation in a fixed cell, 6 runs (cell with vacuum): from 16 s (16 atoms, 64 k-points, 5 steps) to 92 s (32 atoms, 40 k-points, 5 steps) on 16 vCPUs (AMD EPYC), summing to 4.9 min.", "r²SCAN single point, 8 runs: from 18 s (16 atoms, 144 k-points, cell with vacuum) to 1.7 min (32 atoms, 84 k-points, cell with vacuum) on 16 vCPUs (AMD EPYC), summing to 6.0 min.", "r²SCAN single point, 3 runs (4 atoms): from 30 s (2,448 k-points) to 50 s (3,024 k-points) on 4 vCPUs (AMD EPYC), summing to 1.8 min.", "Together these used 3.8 vCPU-hours.", "These runs were for 6 cuts of its faces together."]}}